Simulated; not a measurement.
{"material": "amorphous SiO₂/largely crystalline HfO₂ with an oxide layer of 75% Ba and 25% Tb", "family": "dipole layers between amorphous silica and largely crystalline hafnia", "design": {"dopant": "Tb", "codopant": "Ba", "share": 75}, "added_cations_1e14_per_cm2": {"Ba": 5.44, "Tb": 1.81}, "method": "Learned potentials made this structure. NEP89 quenched the two films, and PET-MAD relaxed them, and then, with every mass set to 25 u, melted the middle of the stack at 5000 K, held it at 3200 K for 4.5 ps, cooled it to 1400 K in 9 ps and then to 100 K, and relaxed it. r²SCAN in our DFT code at 500 eV (PAW, Γ point, dipole correction) then relaxed it for up to 12 steps, towards 0.12 eV/Å. Atoms tagged 0 stayed where the potentials put them, and those tagged 2 moved as one body. The undoped stacks' and crystalline oxides' values were calculated beforehand in our DFT code, with the same PAW files. A threshold shift is the vacuum step of a blank, which is the same stack with a layer of HfO₂, less this stack's. The learned potential is poor for open 4f shells, so it melted Y in place of Tb, and only the DFT relaxation tells the two apart. There Tb is trivalent, with its 4f electrons held in the core, so their levels are left out of the gap.", "check_against_measurements": "This method missed its check: for six elements, differences between mean shifts were 0.32 V off, where 0.25 was allowed and predicting no change gives 0.44. That supports a large change's direction, and not its size. The other quantities are unchecked. No measured shift was compared for Ba. No measured shift was compared for Tb.", "limits": "There is no silicon channel, gate metal or fixed charge, and the layer was put at the interface by hand. The potentials have no explicit long-range electrostatics. PET-MAD's energies favour large dipoles more than r²SCAN's do, so it probably exaggerates differences between layers. The slab's free faces can set its gap. The melt's height is fixed by an assumed volume for each oxide, which the added thickness mostly repeats.", "note": "This is one small glass. Its step scatters from glass to glass by 0.6 to 1.2 V, depending on the layer, so only the mean of many is a prediction. A state's shares are as our DFT code divides it among the atoms, and another division would give other shares.", "caution": "Some of these results are doubtful; see the notes after them.", "zero_of_the_shifts": "The blank only adds HfO₂ to HfO₂, which should shift nothing, yet its vacuum step lies 0.26 ± 0.05 V from that of the stack with no layer, for an unknown cause. So the zero of these shifts is unsure by about that much, and those from the blank were mostly more negative than the measured ones.", "threshold_shift_of_all_cells_V": {"mean": -1.059, "standard_error": 0.084, "cells": 127, "mean_from_the_stack_with_no_layer": -0.798}, "r2SCAN": {"vacuum_step_hafnia_less_silica_eV": 0.683, "slab_gap_eV": 3.637, "highest_filled_state_shares": {"Si": 0.0, "O": 0.95, "Hf": 0.04, "Tb": 0.0, "Ba": 0.0}, "lowest_empty_state_shares": {"Si": 0.28, "O": 0.69, "Hf": 0.0, "Tb": 0.0, "Ba": 0.03}, "threshold_shift_V": -2.515, "largest_force_left_eV_per_angstrom": 0.093, "dopants": {"Ba": {"effective_coordination_number": 5.08, "oxygen_bond_angstrom": 2.682, "share_of_its_oxygens_on_Si": 0.81, "share_of_its_oxygens_on_Hf": 0.27}, "Tb": {"effective_coordination_number": 5.72, "oxygen_bond_angstrom": 2.263, "share_of_its_oxygens_on_Si": 0.45, "share_of_its_oxygens_on_Hf": 0.55}}, "Si_O_Si_bridges": 41, "oxygens_on_one_Si": 14, "O_O_bonds": 0}, "structure_from_the_learned_potentials": {"cell_angstrom": [10.5, 10.5, 30.0], "elements": "Si O O O O Si O Si O O O O O O O O Si O O O O Si Si O Si Si Si Si O O O O O O O O O Si O O O Si Si O O O Si O Si Si Si Si O O Si O O O O O O O Si Si O O Si Si O Si O O Hf O O O Hf O O Hf O Hf Hf Hf O O O Hf Hf Hf O O O O O O O O O O O Hf O Hf Hf O O O Hf Hf O Hf O Hf O O O O O Hf Hf O O O O O Hf O O O O Hf Hf O Hf O O O O O O O Hf Hf O Tb O Tb O Ba Ba O Ba O Ba Ba Ba O O O O", "tags": "11111001100110100000000001110111011111111100100110011011011010110000000121211111112121121212121212212222112111111121222221222111221221112222122211111111111111111", "positions_angstrom": [[3.235, 9.541, 16.261], [6.916, 4.471, 12.03], [9.176, 1.326, 11.439], [10.35, 9.837, 12.695], [4.092, 0.321, 10.396], [8.188, 0.898, 6.985], [1.486, 5.811, 5.336], [2.773, 0.125, 11.36], [0.447, 5.666, 12.415], [5.612, 6.841, 7.333], [10.018, 4.666, 8.596], [6.691, 5.53, 9.539], [1.837, 9.714, 17.041], [2.063, 1.444, 7.956], [8.761, 9.284, 10.574], [3.98, 1.221, 6.008], [5.26, 0.381, 6.578], [0.76, 6.857, 7.652], [5.217, 0.581, 8.179], [10.128, 4.132, 6.089], [8.543, 2.496, 7.312], [6.962, 6.324, 8.132], [1.515, 7.2, 6.246], [6.756, 0.891, 6.173], [4.861, 9.972, 9.287], [1.177, 4.698, 11.453], [9.649, 2.494, 10.458], [7.543, 0.728, 14.143], [9.312, 0.175, 6.011], [2.656, 4.106, 11.952], [4.705, 5.507, 16.272], [4.854, 3.206, 13.049], [3.102, 7.544, 6.459], [3.012, 9.849, 14.704], [2.826, 1.532, 12.221], [2.838, 9.227, 12.047], [6.23, 9.378, 9.932], [3.403, 6.495, 15.925], [1.557, 0.194, 10.265], [10.301, 1.738, 9.153], [5.814, 3.102, 9.998], [6.395, 3.648, 13.333], [1.259, 4.335, 6.05], [4.125, 8.691, 8.594], [1.599, 5.409, 9.957], [7.865, 5.227, 7.266], [2.407, 1.551, 6.326], [7.697, 10.257, 12.805], [6.234, 5.822, 15.741], [0.943, 5.465, 8.473], [9.067, 4.085, 7.345], [7.745, 9.171, 9.326], [7.18, 2.275, 13.666], [0.387, 9.993, 7.876], [9.064, 10.254, 11.887], [8.922, 0.816, 14.978], [1.448, 0.438, 5.63], [8.408, 3.463, 10.111], [3.188, 6.615, 14.353], [7.754, 7.709, 8.564], [0.385, 3.312, 11.106], [8.077, 10.421, 8.33], [6.938, 4.118, 10.411], [3.247, 2.983, 13.026], [0.643, 8.482, 5.693], [5.111, 9.277, 6.254], [0.287, 9.986, 6.252], [4.492, 8.036, 7.137], [2.027, 2.975, 5.592], [0.948, 0.635, 8.877], [1.867, 4.512, 7.553], [2.688, 2.911, 14.488], [8.358, 9.725, 23.125], [8.584, 4.604, 19.002], [4.477, 9.718, 24.611], [2.932, 1.108, 19.045], [9.951, 0.894, 20.564], [3.265, 9.704, 20.92], [7.849, 2.626, 17.256], [1.992, 6.225, 19.036], [6.027, 4.329, 19.228], [4.652, 8.026, 20.409], [0.523, 0.963, 24.222], [1.893, 9.644, 19.13], [7.242, 0.976, 22.842], [8.562, 6.159, 21.005], [7.773, 9.845, 17.411], [5.774, 0.971, 24.236], [7.209, 6.19, 19.205], [3.115, 6.209, 23.131], [0.645, 6.169, 20.728], [1.668, 9.711, 24.65], [5.751, 1.681, 19.212], [4.477, 6.212, 24.613], [3.274, 6.209, 20.866], [1.669, 6.208, 24.65], [3.949, 8.025, 16.353], [6.922, 6.224, 24.664], [1.672, 2.71, 24.649], [0.627, 4.624, 18.737], [4.527, 4.468, 22.648], [0.525, 7.962, 24.226], [4.523, 0.966, 22.65], [0.524, 4.461, 24.225], [1.565, 2.692, 18.681], [0.597, 9.67, 20.749], [4.48, 2.72, 24.605], [0.421, 0.704, 18.768], [7.409, 2.821, 19.18], [10.007, 7.872, 20.541], [8.394, 0.938, 19.276], [4.399, 0.935, 20.453], [5.781, 6.33, 20.641], [9.95, 4.526, 20.507], [9.77, 0.975, 22.638], [3.703, 2.749, 21.076], [9.774, 7.97, 22.643], [4.527, 7.961, 22.653], [9.727, 9.725, 24.596], [5.774, 4.471, 24.238], [8.36, 6.224, 23.131], [3.245, 7.985, 18.999], [7.245, 7.973, 22.845], [6.923, 2.722, 24.658], [6.92, 9.722, 24.655], [6.292, 0.071, 14.921], [4.446, 4.563, 20.462], [5.765, 9.786, 20.53], [1.996, 0.961, 22.834], [9.728, 6.219, 24.604], [8.532, 2.809, 20.984], [8.358, 2.725, 23.127], [3.113, 9.712, 23.132], [8.617, 9.651, 21.03], [7.414, 9.542, 19.365], [0.732, 7.896, 18.89], [9.772, 4.473, 22.642], [2.001, 7.96, 22.841], [7.245, 4.478, 22.847], [1.997, 4.46, 22.836], [0.562, 2.687, 20.452], [9.73, 2.721, 24.598], [5.776, 7.968, 24.24], [3.113, 2.713, 23.127], [0.574, 2.515, 16.954], [6.107, 8.915, 16.506], [6.341, 7.255, 15.01], [9.263, 0.975, 17.159], [8.528, 7.832, 19.154], [3.574, 3.126, 9.56], [5.009, 8.623, 13.231], [6.568, 4.569, 14.686], [9.706, 4.696, 16.598], [2.168, 6.152, 16.922], [1.042, 0.998, 14.491], [5.028, 2.296, 16.484], [1.135, 7.774, 13.464], [3.115, 4.278, 18.955], [6.046, 8.007, 18.706], [7.222, 5.862, 17.036], [4.456, 10.369, 16.947]]}, "structure_after_r2SCAN": {"cell_angstrom": [10.5, 10.5, 30.0], "elements": "Si O O O O Si O Si O O O O O O O O Si O O O O Si Si O Si Si Si Si O O O O O O O O O Si O O O Si Si O O O Si O Si Si Si Si O O Si O O O O O O O Si Si O O Si Si O Si O O Hf O O O Hf O O Hf O Hf Hf Hf O O O Hf Hf Hf O O O O O O O O O O O Hf O Hf Hf O O O Hf Hf O Hf O Hf O O O O O Hf Hf O O O O O Hf O O O O Hf Hf O Hf O O O O O O O Hf Hf O Tb O Tb O Ba Ba O Ba O Ba Ba Ba O O O O", "tags": "11111001100110100000000001110111011111111100100110011011011010110000000121211111112121121212121212212222112111111121222221222111221221112222122211111111111111111", "positions_angstrom": [[2.878, 9.322, 16.224], [6.867, 4.262, 11.976], [8.909, 1.324, 11.31], [10.273, 10.009, 12.656], [4.05, 0.258, 10.418], [8.188, 0.898, 6.985], [1.486, 5.811, 5.336], [2.7, 0.058, 11.361], [0.172, 5.692, 12.291], [5.612, 6.841, 7.333], [10.018, 4.666, 8.596], [6.685, 5.552, 9.549], [1.489, 9.566, 17.003], [2.063, 1.444, 7.956], [8.771, 9.249, 10.555], [3.98, 1.221, 6.008], [5.26, 0.381, 6.578], [0.76, 6.857, 7.652], [5.217, 0.581, 8.179], [10.128, 4.132, 6.089], [8.543, 2.496, 7.312], [6.962, 6.324, 8.132], [1.515, 7.2, 6.246], [6.756, 0.891, 6.173], [4.861, 9.972, 9.287], [0.989, 4.678, 11.459], [9.527, 2.468, 10.387], [7.28, 0.525, 14.1], [9.312, 0.175, 6.011], [2.396, 4.047, 12.072], [4.308, 5.274, 16.134], [4.672, 3.195, 12.789], [3.102, 7.544, 6.459], [2.648, 9.634, 14.663], [2.708, 1.466, 12.205], [2.69, 9.127, 11.971], [6.233, 9.381, 9.909], [2.987, 6.27, 15.868], [1.52, 0.17, 10.249], [10.29, 1.731, 9.131], [5.734, 3.134, 9.796], [6.204, 3.486, 13.254], [1.259, 4.335, 6.05], [4.125, 8.691, 8.594], [1.558, 5.356, 9.975], [7.865, 5.227, 7.266], [2.407, 1.551, 6.326], [7.573, 10.144, 12.726], [5.85, 5.614, 15.677], [0.943, 5.465, 8.473], [9.067, 4.085, 7.345], [7.746, 9.165, 9.32], [6.862, 2.065, 13.629], [0.387, 9.993, 7.876], [8.949, 10.278, 11.848], [8.638, 0.659, 14.958], [1.448, 0.438, 5.63], [8.325, 3.445, 9.94], [2.73, 6.397, 14.302], [7.754, 7.709, 8.564], [0.21, 3.284, 11.112], [8.077, 10.421, 8.33], [6.868, 4.079, 10.328], [3.101, 2.896, 13.038], [0.643, 8.482, 5.693], [5.111, 9.277, 6.254], [0.287, 9.986, 6.252], [4.492, 8.036, 7.137], [2.027, 2.975, 5.592], [0.948, 0.635, 8.877], [1.867, 4.512, 7.553], [2.71, 2.726, 14.542], [7.887, 9.589, 23.107], [8.143, 4.47, 18.983], [4.006, 9.582, 24.593], [2.538, 0.971, 18.981], [9.532, 0.75, 20.56], [2.801, 9.576, 20.874], [7.446, 2.485, 17.245], [1.549, 6.087, 19.023], [5.596, 4.174, 19.253], [4.192, 7.885, 20.397], [0.052, 0.828, 24.204], [1.461, 9.5, 19.106], [6.772, 0.84, 22.824], [8.096, 6.023, 20.978], [7.337, 9.729, 17.409], [5.304, 0.835, 24.218], [6.759, 6.056, 19.234], [2.644, 6.073, 23.113], [0.186, 6.041, 20.704], [1.197, 9.575, 24.631], [5.354, 1.5, 19.208], [4.006, 6.077, 24.595], [2.812, 6.071, 20.836], [1.199, 6.073, 24.632], [3.552, 7.792, 16.295], [6.452, 6.089, 24.645], [1.202, 2.574, 24.631], [0.187, 4.479, 18.728], [4.056, 4.333, 22.63], [0.054, 7.826, 24.208], [4.052, 0.83, 22.632], [0.054, 4.326, 24.207], [1.16, 2.564, 18.68], [0.153, 9.525, 20.727], [4.009, 2.585, 24.586], [0.018, 0.57, 18.754], [6.988, 2.684, 19.18], [9.551, 7.743, 20.519], [7.985, 0.81, 19.269], [3.953, 0.799, 20.434], [5.317, 6.193, 20.636], [9.505, 4.388, 20.499], [9.299, 0.84, 22.62], [3.24, 2.605, 21.046], [9.304, 7.834, 22.624], [4.057, 7.825, 22.635], [9.257, 9.589, 24.578], [5.303, 4.335, 24.22], [7.89, 6.089, 23.113], [2.809, 7.836, 18.962], [6.774, 7.837, 22.827], [6.452, 2.587, 24.64], [6.449, 9.587, 24.637], [6.039, -0.219, 14.805], [3.994, 4.424, 20.457], [5.305, 9.642, 20.533], [1.526, 0.826, 22.816], [9.258, 6.084, 24.586], [8.072, 2.688, 20.97], [7.888, 2.59, 23.109], [2.642, 9.576, 23.114], [8.162, 9.517, 21.011], [6.952, 9.439, 19.37], [0.285, 7.763, 18.855], [9.301, 4.337, 22.624], [1.53, 7.824, 22.823], [6.774, 4.342, 22.829], [1.526, 4.325, 22.818], [0.114, 2.549, 20.432], [9.26, 2.585, 24.58], [5.305, 7.833, 24.222], [2.642, 2.577, 23.109], [0.208, 2.392, 16.923], [5.759, 8.644, 16.506], [5.986, 7.023, 14.911], [8.867, 0.822, 17.16], [8.069, 7.717, 19.135], [3.454, 3.094, 9.734], [4.728, 8.43, 13.226], [6.299, 4.38, 14.631], [9.258, 4.559, 16.63], [1.777, 5.946, 16.897], [0.829, 0.973, 14.615], [4.726, 2.073, 16.5], [0.858, 7.801, 13.391], [2.678, 4.139, 18.949], [5.604, 7.866, 18.711], [6.764, 5.732, 17.016], [4.13, 10.13, 16.87]]}, "notes_on_the_results": {"known_limit": "Where our DFT code holds a lanthanide's 4f shell in the core, it uses pslibrary's PAW files with an added f projector. That projector was set by agreement with VASP, so a repeat in VASP isn't wholly independent. "}, "run_times": ["melt and quench of 2 cells with the learned potential PET-MAD, 64 runs (161 atoms): 2,252 to 5,806 s each on 4 vCPUs (AMD EPYC, Intel Xeon).", "r²SCAN relaxation in our DFT code, 127 runs (161 atoms): 147 to 1,047 s each on 16 vCPUs (AMD EPYC, Intel Xeon).", "HSE06 single point in our DFT code, 4 runs (161 atoms): 501 to 868 s each on 16 vCPUs (AMD EPYC, Intel Xeon)."]}